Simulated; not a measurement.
{"fragment": "Zr(CH3O)", "formula": "ZrCH3O", "face": "D0₂₃-ZrAl₃(110)", "about": "Part of a network of reactions for the thermal atomic layer deposition of ZrAl3 on itself. The slab was cut from the crystal at rev-vdW-DF2's lattice (a = 4.007, c = 17.296 Å), and is 8.6 Å thick, with its lowest 57% of atoms held and Al outermost. In rev-vdW-DF2 it had the lowest surface energy of 26 endings of 5 low-index faces that aren't polar, each in its smallest cell, at chemical potentials midway between those of the film's equilibria with its two neighbouring solids. In rev-vdW-DF2's tests of this slab with Cl, CO and an adatom, a finer k-mesh than the energies' moved an energy of adsorption by up to 0.03 eV (1.9%), a wider cell (where the site was the same) by 0.01 eV (0.7%), and more held layers by 0.05 eV (3.6%), where the percentages are of those energies' mean size. The film is taken to be this form of the crystal, though it may grow in another, or be amorphous.", "method": "Plane-wave PAW DFT. rev-vdW-DF2 made the structures and vibrations, from starts that learned potentials proposed, and r²SCAN+rVV10, optB88-vdW and RPBE are single points on those structures. optB88-vdW is close kin to rev-vdW-DF2, so their agreement shows little, and RPBE has no dispersion, so it binds large fragments too weakly. A star marks what is adsorbed. Each fragment is alone in its cell on a clean face, where a film that grows is crowded and rough. Energies are electronic, with no zero-point energy unless they say so. The slab is Al66Zr18, with its lowest 48 atoms held, in a cell of 1.47 nm² by 27.5 Å, with a dipole correction. Its k-mesh is 2×2 shifted for structures and 3×3 shifted for energies, which are extrapolated from a Gaussian smearing of 0.2 eV. Each energy had a search for lower electronic states. rev-vdW-DF2's also tested for a magnet, and the other methods have spin only where it found one. Free molecules and solids were relaxed in rev-vdW-DF2 too, in cells and meshes of their own, and each method has one cutoff for them and the slab. Atoms count as bonded within 1.22 times the sum of their covalent radii plus 0.1 Å, and hollows of different stacking aren't told apart. Wavenumbers are with the slab held still, so by the reduced mass the stretch of a bond to one of its atoms is too low, by up to about half where that atom is much the lighter.", "search": "The learned potential PET-MAD relaxed 112 starts, which were made by docking it at random sites. It then tried 64 changes to the lowest. Another learned potential relaxed 144 more starts. DFT relaxed 5 of the proposed structures.", "known_errors": ["Against 9 binding energies of H, O and small molecules on Ru, Rh and Ir, derived from measurements, the mean absolute error was 0.33 eV (29% of the mean size) in rev-vdW-DF2, 0.49 (43%) in r²SCAN+rVV10, 0.33 (29%) in optB88-vdW and 0.29 (25%) in RPBE. In rev-vdW-DF2, all of them were too strong. RPBE's error is mostly that of NH₃ and two alkanes, which it binds too weakly or not at all. In rev-vdW-DF2, 7 differences between them of over 0.2 eV (0.61 on average) were 25% off, and 100% had the right sign. So rev-vdW-DF2 missed our pass mark (0.2 eV and 25%, with differences under 50% off and 85% right in sign). Trends between faces are barely tested. No measured case had a halogen, a precursor or a large ligand, or was on Mo or a compound.", "In all 26 whole reactions that were checked against tabulated enthalpies (of metal halides, carbonyls and RuO₄), all four methods put the way from the gaseous precursor to the film too far uphill, by a mean 1.6 to 1.9 eV a molecule (47% to 57% of the mean size). Their spread doesn't show this error, and how it's shared among the steps is unknown.", "A random 75 early fragments were searched again, about three times as hard and from another seed. In rev-vdW-DF2 that found a state over 0.1 eV lower (3% of a mean formation energy) in 6 of them, by at most 0.8 eV. The larger ones among them had had about 50 to 65 starts on PET-MAD, where later ones have 112."], "formation_energy_eV": {"reaction": "Zr(solid) + CH4(g) + H2O(g) → Zr(CH3O)* + 1.5 H2(g)", "rev-vdW-DF2": -0.57, "r²SCAN+rVV10": -0.63, "optB88-vdW": -0.67, "RPBE": -0.4, "range": "0.27 eV, 48% of their mean size (0.10 eV without RPBE)", "signs": "agree"}, "in_rev-vdW-DF2": {"bonded": "Zr to 5 Al", "bonds_to_the_slab_Å": {"Zr1–Al(s)": [2.81, 2.88, 2.88, 2.93, 2.93]}, "own_bonds_Å": {"C2–H3": 1.1, "C2–H4": 1.1, "C2–H5": 1.1, "Zr1–O6": 1.92, "C2–O6": 1.41}, "bader_charge_e": 0.72, "bader_charges_e": {"Zr1": 1.32, "C2": 0.54, "H3": 0.01, "H4": 0.01, "H5": 0.01, "O6": -1.18}, "work_function_eV": {"clean": 4.21, "with_it": 4.0}, "largest_move_of_a_slab_atom_Å": 0.4, "wavenumbers_cm-1": "20 33 57 103 127 137 164 196 486 1128 1133 1135 1424 1440 1441 2912 2977 2978", "structure_Å": "Zr1 0.00 0.00 1.29; C2 0.21 -0.23 4.60; H3 -0.28 -1.15 4.95; H4 -0.28 0.63 5.09; H5 1.27 -0.25 4.91; O6 0.10 -0.11 3.21; Al(s) -0.04 0.04 -1.52; Al(s) -2.57 0.53 0.12; Al(s) -0.57 2.57 0.12; Al(s) 0.50 -2.48 -0.19; Al(s) 2.49 -0.46 -0.19"}, "run_times": ["a search for a fragment's poses with the learned potential PET-MAD (90 atoms): 628 s on 16 vCPUs (AMD EPYC).", "relaxations with a learned potential, and not DFT (90 atoms): 22 s on one shared H100.", "rev-vdW-DF2 relaxation of a slab, 6 runs (84 to 90 atoms): 34 to 669 s each on 16 vCPUs (AMD EPYC, Intel Xeon).", "rev-vdW-DF2 single point on a slab, with a search for lower electronic states, 3 runs (84 to 90 atoms): 20 to 343 s each on 16 vCPUs (AMD EPYC).", "r²SCAN+rVV10 single point on a slab, with a search for lower electronic states, 2 runs (84 to 90 atoms): 112 to 196 s each on 16 vCPUs (AMD EPYC).", "optB88-vdW single point on a slab, with a search for lower electronic states, 2 runs (84 to 90 atoms): 49 to 71 s each on 16 vCPUs (AMD EPYC).", "RPBE single point on a slab, with a search for lower electronic states, 2 runs (84 to 90 atoms): 30 to 33 s each on 16 vCPUs (AMD EPYC).", "rev-vdW-DF2 force constants of an adsorbate by finite differences in the DFT code (90 atoms): 732 s on 16 vCPUs (Intel Xeon)."]}